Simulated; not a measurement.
{"film": "amorphous In–Ga–Zn oxide (In:Ga:Zn = 3:2:1)", "defect": "one or two trapped holes", "method": "Plane-wave PAW DFT in our DFT code, at the one k-point (¼, ¼, ¼) and at the film's own fixed lattice. r²SCAN found the structures, with the middle of a smooth cutoff at 330 eV in the searches and then at 540 eV. HSE06, DD-PBE0 and HISS are single points at those structures, at 510 eV. DD-PBE0 has 1/ε∞ = 0.267 of exact exchange, by the film's calculated ε∞, and HISS is a double range-separated hybrid. An even number of electrons was relaxed without spin, and then tested for a lower magnetic state in r²SCAN, but not in the hybrids. \"HSE06, relaxed\" is no single point, but has each structure converged again in HSE06. At each charge DFT relaxed starting structures about the site. Where a first round of those gave a form of the wanted sort, with an even number of electrons, a learned potential proposed more. The lowest form of that sort was taken, which needn't be the lowest in the cell. Where hops were searched, it then settled, step by step, into any lower minimum that it reaches with its charge kept, either over less than 0.2 eV or, if that minimum is no hop away, by a way no higher than its lowest hop. The film wasn't annealed about it. No atom comes or goes, and charge 0 is the perfect film. At +2 two O are bonded, as a peroxide. The first starts lay within about 3.5 Å of the chosen O, and were followed wherever they relaxed to. At +1 one hole is trapped, within 4.2 Å of the chosen O, and may lie on other atoms. A single hole counts as trapped if two atoms have at least 0.45 of its spin in r²SCAN, by Hirshfeld's moments. r²SCAN tends to spread a hole, and to distort the film too little about it. It may find none where a hybrid would, and the hybrids' single points may bind one too weakly. That, or a missed form, would make the correlation energy U too low. So a hole was also relaxed in HSE06 directly, with the metals pushed back from one O near the defect, and the spin set there. It began from r²SCAN's lowest minimum, or from the form with no hole, and r²SCAN's starts may include its result. In \"HSE06, relaxed\", levels and comparisons between sites take the lower of the two forms, unless that hole went over 4.2 Å away. Where it's over 0.1 eV the lower, those comparisons leave out the other methods' values that involve this charge, as a film's means always do. They leave out those values in every method where HSE06's hole didn't stay at the defect, and r²SCAN's lies over 0.2 eV above one that spread or went elsewhere. A formation energy has the Fermi level at the same method's conduction edge and has Kumagai and Oba's correction for a charge's images. A level (q/q′) is the Fermi level at which those charges' lowest forms tie. Unless they say otherwise, levels are counted from the same method's conduction edge in the perfect cell, with its atoms at rest, so a positive one is in the band. The valence edge is that cell's highest filled level, and a level under it means that the holes would rather be in the band. Two charges' forms may lie at different places, and what is calculated from both then includes the energy of that move. A site that has no such form, as one that traps nothing, has no value. Two sites that lead to one form count once. Each quantity is over the sites that have it in all the methods shown, if there are at least four, and a method that lacks over a fifth of its sites isn't shown. Any groups are by the metals about the defect's anion, or for a level or a filling about the O that was taken out.", "film's_making": "The film is modelled by 8 cubic, periodic and stoichiometric cells of 174 atoms, with no surface and no hydrogen of their own. A learned potential cooled each from a melt, at 10 K/ps from 1,900 to 700 K, at no pressure. r²SCAN relaxed the cells to zero pressure, though a cube keeps a shear stress of about 1 GPa, and aged them: it put a vacancy (neutral, and +2) or a proton at each O, or a hydride beside each metal atom, relaxed, undid that and relaxed again, and kept any form that was over 0.04 eV lower with no O–O or metal–metal bond. A wider search can still find lower ones. A sputtered or ALD film isn't made so, and its structure may differ.", "known_errors": {"levels": "At 30 sites of ten such defects in three compositions, r²SCAN's search was repeated with up to twice the starts and other random shakes. Of their 55 forms, 51 kept their energy within 0.05 eV. The other four differed by 0.3 to 0.5 eV (20 to 35% of r²SCAN's mean gap), two each way, so a search can miss a lower form. In cells four times as large, relaxed again in r²SCAN at the lower cutoff and with no new search, 55 formation energies moved by 0.13 eV, and 39 levels by 0.12 (root mean squares; both about 9% of that gap). Those of charged added O, of two holes and of two trapped electrons moved by up to 0.5. One lone hole spread further there. At the same structures, 16 r²SCAN levels differed in VASP by 0.04 eV, and 47 formation energies by 0.08 (root mean squares; 3 and 6% of that gap). From each method's conduction edge, 27 two-electron levels of added O, and of N, F or Cl in an O's place, lay on average 0.60 eV higher in r²SCAN than in the RPA with G₀W₀'s edge, and 0.42 higher in HSE06 (20 and 14% of G₀W₀'s gap). DD-PBE0's and HISS's differed from the RPA's by 2 and 4% of it (root mean squares)."}, "lab_check": {"levels": "No energy or level of this defect in an amorphous film was compared with a measurement, so those and their trends with composition are unchecked. We found no sound measured energy of a peroxide of In, Ga or Zn. In crystals, the enthalpies of making Li₂O₂, SrO₂ and BaO₂ from their metals' oxides and O₂ were compared with measured ones, at 298 K and with r²SCAN's harmonic modes. HSE06's were too high by 0.29 eV for each added O (a root mean square; 49% of their size), which misses our bar of 0.2 eV, DD-PBE0's by 49%, HISS's by 41% and r²SCAN's by 27%. HSE06's changes between metals were off by 17% of the measured changes, within our bar of 50%. In crystalline β-Ga₂O₃ a spin resonance is put down to a hole that traps itself on one O, though that is disputed. r²SCAN's search found none there, which is a miss. HSE06's direct relaxation was added after that, and so doesn't count, but traps one, with its level 0.14 eV (3% of the gap) over the valence edge. HSE06's gap of amorphous InGaZnO₄ is 21% under measured ones, and DD-PBE0's and HISS's are 8 to 9% over."}, "density_g/cm³": 6.15, "sites": "8 in 8 cells, each an O that was chosen for having the largest share of its cell's highest filled level in r²SCAN", "mean_gap_eV": {"r²SCAN": 1.33, "HSE06": 2.41, "DD-PBE0": 3.27, "HISS": 3.34, "HSE06, relaxed": 2.49}, "sites_with_a_form_from_r²SCAN's_search,_by_charge": {"+2": 8, "+1": 6}, "the level (+2/0) from the conduction edge, in eV": {"sites": 7, "mean": {"r²SCAN": -1.37, "HSE06": -1.54, "DD-PBE0": -1.92, "HISS": -2.03, "HSE06, relaxed": -1.58}, "standard_deviation": {"r²SCAN": 0.15, "HSE06": 0.17, "DD-PBE0": 0.17, "HISS": 0.2, "HSE06, relaxed": 0.16}, "least": {"r²SCAN": -1.54, "HSE06": -1.77, "DD-PBE0": -2.16, "HISS": -2.38, "HSE06, relaxed": -1.79}, "most": {"r²SCAN": -1.19, "HSE06": -1.37, "DD-PBE0": -1.74, "HISS": -1.81, "HSE06, relaxed": -1.42}}, "the level (+2/+1) from the conduction edge, in eV": {"sites": 7, "mean": {"HSE06, relaxed": -1.28}, "standard_deviation": {"HSE06, relaxed": 0.12}, "least": {"HSE06, relaxed": -1.47}, "most": {"HSE06, relaxed": -1.16}}, "the level (+1/0) from the conduction edge, in eV": {"sites": 8, "mean": {"HSE06, relaxed": -1.88}, "standard_deviation": {"HSE06, relaxed": 0.23}, "least": {"HSE06, relaxed": -2.17}, "most": {"HSE06, relaxed": -1.66}}, "the level (+2/0) over the valence edge, in eV": {"sites": 7, "mean": {"r²SCAN": -0.01, "HSE06": 0.9, "DD-PBE0": 1.38, "HISS": 1.34, "HSE06, relaxed": 0.94}, "standard_deviation": {"r²SCAN": 0.16, "HSE06": 0.16, "DD-PBE0": 0.17, "HISS": 0.21, "HSE06, relaxed": 0.17}, "least": {"r²SCAN": -0.21, "HSE06": 0.69, "DD-PBE0": 1.17, "HISS": 1.02, "HSE06, relaxed": 0.73}, "most": {"r²SCAN": 0.17, "HSE06": 1.11, "DD-PBE0": 1.59, "HISS": 1.63, "HSE06, relaxed": 1.17}}, "the level (+2/+1) over the valence edge, in eV": {"sites": 7, "mean": {"HSE06, relaxed": 1.23}, "standard_deviation": {"HSE06, relaxed": 0.15}, "least": {"HSE06, relaxed": 1.04}, "most": {"HSE06, relaxed": 1.4}}, "the level (+1/0) over the valence edge, in eV": {"sites": 8, "mean": {"HSE06, relaxed": 0.61}, "standard_deviation": {"HSE06, relaxed": 0.24}, "least": {"HSE06, relaxed": 0.33}, "most": {"HSE06, relaxed": 0.94}}, "the correlation energy U, which is the second electron's level less the first's, in eV": {"sites": 7, "mean": {"HSE06, relaxed": -0.6}, "standard_deviation": {"HSE06, relaxed": 0.21}, "least": {"HSE06, relaxed": -0.9}, "most": {"HSE06, relaxed": -0.29}}, "the formation energy at charge +2, in eV": {"sites": 7, "mean": {"r²SCAN": 2.73, "HSE06": 3.09, "DD-PBE0": 3.85, "HISS": 4.07, "HSE06, relaxed": 3.16}, "standard_deviation": {"r²SCAN": 0.3, "HSE06": 0.34, "DD-PBE0": 0.34, "HISS": 0.41, "HSE06, relaxed": 0.33}, "least": {"r²SCAN": 2.38, "HSE06": 2.73, "DD-PBE0": 3.49, "HISS": 3.62, "HSE06, relaxed": 2.85}, "most": {"r²SCAN": 3.09, "HSE06": 3.54, "DD-PBE0": 4.32, "HISS": 4.76, "HSE06, relaxed": 3.58}}, "the formation energy at charge +1, in eV": {"sites": 8, "mean": {"HSE06, relaxed": 1.88}, "standard_deviation": {"HSE06, relaxed": 0.23}, "least": {"HSE06, relaxed": 1.66}, "most": {"HSE06, relaxed": 2.17}}}